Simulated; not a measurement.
{"formula": "As8Te9", "space_group": "R-3m", "property": "band gap", "method": {"name": "HSE06, without phonons or spin–orbit coupling, but for the values that name the coupling", "program": "dft", "known_error": "In our tests HSE06 closed several narrow gaps, of up to 0.3 eV, and an optical one of 0.75 eV. A zero can also be false where the real crystal has a lower symmetry."}, "notes": ["The calculation keeps the crystal's symmetry, so it could miss a gap that needs orbitals or charges to order, or atoms to pair."], "caution": "The crystal's structure or ground state is in some doubt; see the notes after the results.", "structure": {"cell": {"a": 4.025, "c": 98.852}, "sites": [["As", "6c", 0, 0, 0.1202], ["As", "6c", 0, 0, 0.1729], ["As", "6c", 0, 0, 0.3521], ["As", "6c", 0, 0, 0.4159], ["Te", "3a", 0, 0, 0], ["Te", "6c", 0, 0, 0.0664], ["Te", "6c", 0, 0, 0.232], ["Te", "6c", 0, 0, 0.2984], ["Te", "6c", 0, 0, 0.4697]], "relaxed_in": "r²SCAN+rVV10", "starting_structure": "a guess, made by putting other elements into another crystal's structure, and relaxing or resizing it with learned potentials"}, "values": {"band_gap_eV": 0.0, "band_gap_with_spin_orbit_eV": 0.0}, "ground_state": {"method": "r²SCAN+rVV10", "program": "dft", "energy_above_hull_meV_per_atom": 31, "band_gap_eV": 0.0, "band_gap_with_spin_orbit_eV": 0.0, "magnetic_order": "none"}, "notes_on_the_results": {"notes": ["The valence and conduction bands overlap, by at least 0.28 eV.", "When HSE06 is made self-consistent with spin–orbit coupling, any gap is still under 0.05 eV.", "The remaining notes are on the crystal's structure and ground state.", "Learned potentials relaxed some other structures of this formula and put them higher, and DFT didn't calculate them, so one may still be lower."]}, "run_times": {"this_property": ["HSE06 single point with band energies (17 atoms, 49 k-points, bands at 5 k-points): 4.0 min on 16 vCPUs (AMD EPYC).", "HSE06+SOC single point with band energies (17 atoms, 49 k-points, bands at 1 k-point): 2.6 h on 8 vCPUs (AMD EPYC).", "Together these used 22 vCPU-hours."]}}